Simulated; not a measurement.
{"formula": "Ge3F8", "space_group": "P2_1/c", "property": "point defect", "of": {"defect": "interstitial H"}, "method": {"name": "r²SCAN+rVV10 supercell at one k-point, searched from several starting structures in PBEsol, relaxed in VASP, given its energies by single points in our DFT code, corrected for its size, and set against HSE06's band edges", "program": "VASP 6.6.1 for the supercells' structures, with our DFT code for their energies, our DFT code for the band edges and the permittivity, and pydefect 0.10.1 for the correction", "known_error": "Hydrogen's levels were 0.07 eV from measured ones on average in eight semiconductors, though in wide gaps it came out deep where a shallow state is also seen; formation energies were 0.5 eV off for Schottky and Frenkel pairs, nearly all in halides, and a like calculation of neutral oxygen vacancies was 0.8 eV off. All those tests but the oxygen vacancies' had VASP's energies for the supercells, and not our DFT code's. The cells weren't relaxed again in our DFT code, which would usually change the energies only slightly."}, "notes": ["Charges from +1 to −1 were calculated, in a supercell of 88 atoms whose images lie 10.1 Å apart. There, at one mean-value k-point, away from Γ, VASP relaxed 13 defect structures with PBEsol, and then, with r²SCAN+rVV10, the best at each charge that the defect held. A relaxation stops, often at its first step in the second functional, once it is predicted to gain under 4 meV more in the first or 8 meV in the second, and that gain is counted. One that runs out of steps may have up to 50 meV left. The size correction (after Kumagai and Oba) uses a static permittivity of 6 to 34 by axis.", "Only its likeliest places were calculated, so a lower one may have been missed. Only the nearest neighbours are listed, so longer bonds may be left out. HSE06 often makes so wide a gap too narrow, by a few tenths of an eV or, in the widest, by over 2 eV, so levels may lie further from one edge or both than is given, and one just inside the true gap may be missed. The edges' error also passes into the formation energies of charged states, and of those with a shallow or localised carrier.", "The remaining notes are on the crystal's structure and ground state.", "The gap of a halide in r²SCAN+rVV10 is typically 25 to 35% too narrow, by our tests."], "structure": {"cell": {"a": 4.86, "b": 5.038, "c": 12.606, "beta": 111.89}, "sites": [["Ge", "2a", 0, 0, 0], ["Ge", "4e", 0.3748, 0.0926, 0.3317], ["F", "4e", 0.0159, 0.5602, 0.3623], ["F", "4e", 0.219, 0.6952, 0.0584], ["F", "4e", 0.3317, 0.1867, 0.0375], ["F", "4e", 0.4127, 0.0799, 0.752]], "relaxed_in": "r²SCAN+rVV10", "starting_structure": "a calculated one from the Materials Project"}, "values": {"host_band_gap_eV": 5.88, "stable_charges": [1, -1], "transition_levels": [{"charges": "+1/-1", "above_valence_band_eV": 3.26, "below_conduction_band_eV": 2.61}], "formation_energy_with_fermi_level_at_valence_band_top_eV": {"+1": -1.56, "-1": 4.97}, "formation_energy_with_fermi_level_in_mid_gap_eV": 1.38, "growth_for_these_energies": {"favours_the_defect": "most", "chemical_potentials_from_elements_at_0_K_eV": {"H": -0.71}, "in_equilibrium_with": ["H₂ gas at 1000 K and 1 bar"]}}, "ground_state": {"method": "r²SCAN+rVV10", "program": "our DFT code", "energy_above_hull_meV_per_atom": 0, "magnetic_order": "none"}, "notes_on_the_results": {"notes": ["Aligned by the mean electrostatic potential, HSE06's valence-band top lies 0.44 eV below r²SCAN+rVV10's, and its conduction-band bottom 0.47 eV above r²SCAN+rVV10's, whose gap is 4.96 eV with the supercell's settings. Unless it is said below, a deep level stays put while those edges move, so its depth changes by that edge's shift.", "The formation energies and levels are from single points in our DFT code with r²SCAN+rVV10, at the same k-point, on the structures that VASP relaxed: the perfect cell's and the defect's at charges of +1, 0 and −1. The elements' energies are our DFT code's too, as the chemical potentials are. The structures, the spins and the orbitals that decide which states count are VASP's. So are r²SCAN's own gap and band edges above.", "The level (+1/−1) takes more than one electron at once (negative U), and there the charge 0 lies 1.15 eV higher.", "At a charge of +1, it has 2 F at 1.07 to 1.24 Å, and one Ge atom has moved 0.7 Å away from it. At a charge of −1, it has 1 Ge at 1.51 Å, and one F atom has moved 1.4 Å away from it.", "With the Fermi level at the valence-band top, the formation energy is 2.85 eV at a charge of 0. By these runs that charge is never stable.", "H₂ is taken as no richer than at 1000 K and 1 bar, and all else is at 0 K. Steam and hydrogen's other gaseous compounds are counted only as solids at 0 K, so in a crystal that hydrogen reduces easily the true formation energy is higher. With the Fermi level less than 1.56 eV above the valence-band top, or less than 0.91 eV below the conduction-band bottom, its energy is below zero, so it would form until it had pushed the Fermi level back."]}, "run_times": {"this_property": ["Our DFT code, r²SCAN single point (22 atoms, 32 k-points): 11 s on 4 vCPUs (AMD EPYC).", "Our DFT code, r²SCAN single point (22 atoms, 128 k-points): 10 s on 16 vCPUs (AMD EPYC).", "Our DFT code, r²SCAN single point with band energies, 3 runs (22 atoms, 32 k-points): from 8 s (bands at 27 k-points) to 13 s (bands at 91 k-points) on 16 vCPUs (AMD EPYC), summing to 31 s.", "Our DFT code, HSE06 single point with band energies (22 atoms, 18 k-points, bands at 3 k-points): 80 s on 16 vCPUs (AMD EPYC).", "Our DFT code, r²SCAN single point with band energies (22 atoms, 64 k-points, bands at 4 k-points): 3 s on one H100 GPU.", "Our DFT code, r²SCAN DFPT Γ-point phonons, permittivity and Born charges with their ground state (22 atoms, 32 k-points, further k-points of its own for the field's response): 2.0 min on 16 vCPUs (Intel Xeon).", "pydefect, finite-size charge corrections, 14 runs: 2 to 4 s each on 4 vCPUs (Intel Xeon), summing to 33 s.", "Our DFT code, r²SCAN+rVV10 single point, 4 runs (1 k-point): from 24 s (89 atoms, charged cell) to 2.2 min (89 atoms, spin-polarised) on 4 vCPUs (Intel Xeon), summing to 3.5 min.", "Our DFT code, r²SCAN+rVV10 single point with band energies (22 atoms, 64 k-points, bands at 4 k-points): 26 s on 4 vCPUs (Intel Xeon).", "Its runs, timed or not, include those on the perfect crystal, and any on an element, but not those behind its hull of competing phases."]}}